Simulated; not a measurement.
{"material": "Cu(111) on SrMoO₄(001) (scheelite structure)", "family": "metal films on oxides and halides", "design": {"metal": "Cu(111)", "substrate": "SrMoO4(001)"}, "interface": "Cu(111) on SrMoO₄(001) (scheelite structure)", "metal_structure": "fcc", "model": "A clean film on a clean face, at 0 K. It is strained to a common cell with at least six of its atoms to a layer, and never to a smaller one or a multiple of that, even where the two lattices match, so it usually meets the face at many different sites. The work of adhesion is the work to part them, or twice the metal's surface energy if that is less. The contact angle follows from it by the Young–Dupré equation.", "method": "r²SCAN+rVV10 with PAW at 450 eV, in the DFT code. The learned potential PET-MAD searched for the face's reconstruction and the film's placing, and DFT relaxed the lowest that it found, with the ceramic's lower half held and the film's outer layers rigid. There is no dipole correction. Each material's crystal and surface energy, and an insulator's band edges, were calculated once beforehand, and aren't among this design's timed runs.", "check_against_measurements": {"summary": "The work of adhesion was compared with published wetting, mostly read at second hand (Harding 1970, Ogino 1973, Li 1992, Gladkikh 2015, and others). Nearly all is of liquid drops, whose works were divided by 0.78, the median ratio of the liquids' measured tensions to the calculated surface energies. On 46 pairs, changes were 0.73 J/m² off, against 0.84 for predicting none, but changes of substrate alone were no better than predicting none, and Fe, Co and Ni on silica came out about 1 J/m² too low. So the least change is supported only for a change of metal. A single contact angle, fitted to all pairs, does better, at 0.60. Pairs that reacted in the laboratory were left out, though some are allowed here, such as Ti on MgO. The angle was not scored, and the height and the barrier are unchecked. Three pairs that were found later, on Y₂O₃ and BaTiO₃, were missed by 0.4 to 0.6 J/m², and leave those figures nearly as they are. Only 16 of the listed crystals were compared, so the rest are unchecked, as are films of Sb, Bi and compounds.", "properties": {"work of adhesion": {"bar": "missed, with an error in a change of 0.73 J/m² where at most 0.45 was allowed, and 73% of signs right where 80% were needed", "least_change_taken_as_resolved": "0.8 J/m²"}}, "failed": {"a work of adhesion's change between two substrates": "an error in a change of 0.68 J/m², against a bar of 0.45 and 0.60 for predicting no change"}}, "known_limit": "The work to part is the strained film's, while the metal's surface energy is the unstrained one. The contact angle, the cap on the work of adhesion and any interface energy therefore mix the two, and may be biased where the strain changes the film's area by over 5%, as it does in this cell. The size of that bias wasn't calculated.", "warnings": ["A barrier below about 1 eV may be no barrier at all, since r²SCAN's Fermi level stops near its own conduction edge, which lies up to 0.8 eV below HSE06's.", "There is no Hubbard U, and no spin unless the metal is a magnet, so electrons that pass to the oxide's cations are poorly described."], "work_of_adhesion_J_per_m2": 0.63, "work_to_part_J_per_m2": 0.63, "work_to_part_before_sides_relax_J_per_m2": 0.73, "work_to_part_by_PET_MAD_J_per_m2": 0.46, "given_back_as_sides_relax_J_per_m2": {"film": 0.05, "ceramic": 0.05}, "contact_angle_degrees": 131, "metal_surface_energy_J_per_m2": 1.85, "ceramic_surface_energy_mean_of_both_faces_J_per_m2": 0.67, "first_layer_above_highest_ceramic_atom_angstrom": 2.15, "first_layer_to_nearest_ceramic_atom": {"Cu–O": {"least_angstrom": 2.13, "mean_angstrom": 2.7, "film_atoms": 15, "film_atoms_near_the_least": 6, "near_means_within_angstrom": 0.35}, "Cu–Sr": {"least_angstrom": 3.19, "mean_angstrom": 3.73, "film_atoms": 15, "film_atoms_near_the_least": 4, "near_means_within_angstrom": 0.35}, "Cu–Mo": {"least_angstrom": 3.33, "mean_angstrom": 3.9, "film_atoms": 15, "film_atoms_near_the_least": 6, "near_means_within_angstrom": 0.35}}, "in_the_top_angstrom_of_a_cell_of_the_bare_face": "2 O, 1 Sr and 1 Mo", "area_angstrom2": 87.0, "film_principal_strains": [0.0477, 0.0081], "angle_as_laid_between_film_shortest_in_plane_bond_and_face_shortest_repeat_degrees": 15.9, "k_mesh": [4, 2, 1], "electron_barrier_with_HSE06_edges_eV": 0.89, "ceramic_HSE06_gap_on_its_mesh_eV": 5.23, "barrier_range_over_the_middle_atoms_eV": 0.17, "barrier_definition": "The bulk's HSE06 conduction edge, lined up on the electrostatic potential at the slab's middle atoms, less the slab's r²SCAN+rVV10 Fermi level. The range is the span of those atoms' line-ups. That span is between single sites of a thin, relaxed slab, and isn't the mean's error. In 173 test designs the innermost atoms alone moved the mean by at most about 0.25 eV.", "bulk_HSE06_and_r2SCAN_edges_seconds_on_16_CPUs": 236, "crystals": ["SrMoO₄ is indexed in I41/a, with a = 5.385 Å, c = 11.894 Å, as DFT relaxed it. It started from the Crystallography Open Database's entry 4001303, which PET-MAD relaxed first."], "structure_relaxed_by_PET_MAD": {"cell_angstrom": [[5.385, 5.385, 0.0], [-10.769, 5.385, 0.0], [0.0, 0.0, 30.064]], "elements": ["O", "O", "O", "O", "O", "O", "Sr", "Sr", "Sr", "Mo", "Mo", "Mo", "O", "O", "O", "O", "O", "O", "O", "O", "O", "O", "O", "O", "Sr", "Sr", "Sr", "Mo", "Mo", "Mo", "O", "O", "O", "O", "O", "O", "O", "O", "O", "O", "O", "O", "Sr", "Sr", "Sr", "Mo", "Mo", "Mo", "O", "O", "O", "O", "O", "O", "O", "O", "O", "O", "O", "O", "Sr", "Sr", "Sr", "Mo", "Mo", "Mo", "O", "O", "O", "O", "O", "O", "Cu", "Cu", "Cu", "Cu", "Cu", "Cu", "Cu", "Cu", "Cu", "Cu", "Cu", "Cu", "Cu", "Cu", "Cu", "Cu", "Cu", "Cu", "Cu", "Cu", "Cu", "Cu", "Cu", "Cu", "Cu", "Cu", "Cu", "Cu", "Cu", "Cu", "Cu", "Cu", "Cu", "Cu", "Cu", "Cu", "Cu", "Cu", "Cu", "Cu", "Cu", "Cu", "Cu", "Cu", "Cu", "Cu", "Cu", "Cu", "Cu", "Cu", "Cu", "Cu", "Cu", "Cu", "Cu", "Cu", "Cu", "Cu", "Cu", "Cu"], "positions_angstrom": [[-4.56, 9.26, 5.501], [0.824, 3.875, 5.501], [-4.56, 3.875, 5.501], [-0.823, 6.898, 5.5], [-6.207, 6.898, 5.5], [-0.823, 1.513, 5.5], [-8.075, 5.385, 6.461], [2.694, 5.385, 6.461], [-2.69, 5.385, 6.461], [-5.383, 8.078, 6.497], [0.002, 2.693, 6.497], [-5.383, 2.693, 6.497], [-6.678, 3.539, 7.417], [-6.678, 8.924, 7.417], [-1.293, 3.539, 7.417], [-4.088, 7.231, 7.415], [1.297, 1.846, 7.415], [1.297, 7.231, 7.415], [-1.266, 6.171, 8.418], [-6.651, 6.171, 8.418], [-1.266, 0.786, 8.418], [-4.116, 9.984, 8.419], [1.269, 4.599, 8.419], [-4.116, 4.599, 8.419], [-2.692, 8.077, 9.389], [-8.076, 8.077, 9.389], [-2.692, 2.692, 9.389], [-5.384, 5.384, 9.388], [-5.384, 10.769, 9.388], [0.001, 5.384, 9.388], [-6.14, 4.112, 10.367], [-6.14, 9.497, 10.367], [-0.756, 4.112, 10.367], [-4.629, 6.657, 10.367], [0.756, 1.272, 10.367], [0.756, 6.657, 10.367], [-1.935, 6.637, 11.514], [-7.328, 6.642, 11.458], [-1.92, 1.27, 11.447], [-3.466, 9.498, 11.442], [1.942, 4.126, 11.455], [-3.45, 4.132, 11.511], [-5.405, 8.062, 12.331], [0.018, 2.703, 12.332], [-0.001, 8.075, 12.354], [-2.693, 5.383, 12.497], [-8.091, 5.372, 12.418], [2.704, 5.394, 12.419], [-3.946, 6.199, 13.485], [-9.326, 6.18, 13.42], [1.442, 6.186, 13.407], [-6.83, 4.578, 13.406], [3.938, 4.583, 13.422], [-1.439, 4.566, 13.483], [-4.043, 8.884, 14.347], [1.359, 3.452, 14.456], [-3.963, 3.525, 14.452], [-1.425, 7.242, 14.463], [-6.739, 7.315, 14.461], [-1.345, 1.882, 14.356], [-5.492, 5.305, 15.386], [-10.771, 5.38, 15.342], [0.099, 5.452, 15.386], [-2.819, 7.997, 15.282], [-8.075, 8.078, 15.348], [-2.575, 2.77, 15.283], [-3.682, 6.834, 16.327], [-8.769, 6.79, 16.373], [2.094, 6.934, 16.36], [-7.498, 3.835, 16.362], [3.386, 3.98, 16.376], [-1.722, 3.937, 16.328], [-4.997, 9.559, 18.551], [-3.27, 11.425, 18.381], [-5.806, 12.006, 18.547], [-8.341, 12.637, 18.424], [-10.78, 13.473, 18.53], [-2.465, 8.913, 18.42], [-1.346, 13.076, 18.543], [-4.071, 13.858, 18.533], [-6.548, 14.532, 18.365], [-9.033, 15.253, 18.532], [-0.659, 10.636, 18.586], [-7.539, 10.128, 18.39], [-10.132, 10.908, 18.586], [-7.152, 17.073, 18.532], [1.134, 12.408, 18.366], [-3.955, 8.457, 20.456], [-2.233, 10.31, 20.466], [-4.687, 11.015, 20.5], [-7.267, 11.677, 20.465], [-9.75, 12.412, 20.515], [-12.279, 13.169, 20.488], [-0.361, 12.092, 20.516], [-2.911, 12.793, 20.479], [-5.479, 13.519, 20.491], [-7.948, 14.166, 20.452], [-10.458, 14.921, 20.534], [-6.504, 9.214, 20.501], [-3.612, 15.279, 20.496], [-6.199, 15.98, 20.512], [-8.673, 16.734, 20.483], [-2.956, 7.429, 22.508], [-1.161, 9.224, 22.508], [-3.674, 9.942, 22.508], [-6.187, 10.659, 22.508], [-8.7, 11.377, 22.508], [-11.213, 12.095, 22.508], [0.634, 11.018, 22.508], [-1.879, 11.736, 22.508], [-4.392, 12.454, 22.508], [-6.905, 13.172, 22.508], [-9.418, 13.89, 22.508], [-0.084, 13.531, 22.508], [-2.597, 14.249, 22.508], [-5.11, 14.967, 22.508], [-7.623, 15.685, 22.508], [-5.11, 9.582, 24.564], [-3.315, 11.377, 24.564], [-5.828, 12.095, 24.564], [-8.341, 12.813, 24.564], [-10.854, 13.531, 24.564], [-2.597, 8.864, 24.564], [-1.52, 13.172, 24.564], [-4.033, 13.89, 24.564], [-6.546, 14.608, 24.564], [-9.059, 15.326, 24.564], [-0.802, 10.659, 24.564], [-7.623, 10.3, 24.564], [-10.136, 11.018, 24.564], [-7.264, 17.121, 24.564], [0.993, 12.454, 24.564]]}, "structure_relaxed_by_DFT": {"cell_angstrom": [[5.385, 5.385, 0.0], [-10.769, 5.385, 0.0], [0.0, 0.0, 30.064]], "elements": ["O", "O", "O", "O", "O", "O", "Sr", "Sr", "Sr", "Mo", "Mo", "Mo", "O", "O", "O", "O", "O", "O", "O", "O", "O", "O", "O", "O", "Sr", "Sr", "Sr", "Mo", "Mo", "Mo", "O", "O", "O", "O", "O", "O", "O", "O", "O", "O", "O", "O", "Sr", "Sr", "Sr", "Mo", "Mo", "Mo", "O", "O", "O", "O", "O", "O", "O", "O", "O", "O", "O", "O", "Sr", "Sr", "Sr", "Mo", "Mo", "Mo", "O", "O", "O", "O", "O", "O", "Cu", "Cu", "Cu", "Cu", "Cu", "Cu", "Cu", "Cu", "Cu", "Cu", "Cu", "Cu", "Cu", "Cu", "Cu", "Cu", "Cu", "Cu", "Cu", "Cu", "Cu", "Cu", "Cu", "Cu", "Cu", "Cu", "Cu", "Cu", "Cu", "Cu", "Cu", "Cu", "Cu", "Cu", "Cu", "Cu", "Cu", "Cu", "Cu", "Cu", "Cu", "Cu", "Cu", "Cu", "Cu", "Cu", "Cu", "Cu", "Cu", "Cu", "Cu", "Cu", "Cu", "Cu", "Cu", "Cu", "Cu", "Cu", "Cu", "Cu"], "positions_angstrom": [[-4.56, 9.26, 5.501], [0.824, 3.875, 5.501], [-4.56, 3.875, 5.501], [-0.823, 6.898, 5.5], [-6.207, 6.898, 5.5], [-0.823, 1.513, 5.5], [-8.075, 5.385, 6.461], [2.694, 5.385, 6.461], [-2.69, 5.385, 6.461], [-5.383, 8.078, 6.497], [0.002, 2.693, 6.497], [-5.383, 2.693, 6.497], [-6.678, 3.539, 7.417], [-6.678, 8.924, 7.417], [-1.293, 3.539, 7.417], [-4.088, 7.231, 7.415], [1.297, 1.846, 7.415], [1.297, 7.231, 7.415], [-1.266, 6.171, 8.418], [-6.651, 6.171, 8.418], [-1.266, 0.786, 8.418], [-4.116, 9.984, 8.419], [1.269, 4.599, 8.419], [-4.116, 4.599, 8.419], [-2.692, 8.077, 9.389], [-8.076, 8.077, 9.389], [-2.692, 2.692, 9.389], [-5.384, 5.384, 9.388], [-5.384, 10.769, 9.388], [0.001, 5.384, 9.388], [-6.14, 4.112, 10.367], [-6.14, 9.497, 10.367], [-0.756, 4.112, 10.367], [-4.629, 6.657, 10.367], [0.756, 1.272, 10.367], [0.756, 6.657, 10.367], [-1.932, 6.627, 11.444], [-7.328, 6.628, 11.406], [-1.919, 1.256, 11.4], [-3.468, 9.512, 11.396], [1.942, 4.138, 11.408], [-3.455, 4.141, 11.443], [-5.405, 8.063, 12.353], [0.018, 2.704, 12.357], [-0.002, 8.075, 12.383], [-2.694, 5.383, 12.447], [-8.091, 5.373, 12.396], [2.704, 5.394, 12.398], [-3.946, 6.2, 13.42], [-9.33, 6.184, 13.381], [1.441, 6.187, 13.37], [-6.829, 4.578, 13.367], [3.943, 4.584, 13.383], [-1.439, 4.569, 13.418], [-4.039, 8.909, 14.279], [1.369, 3.495, 14.366], [-3.973, 3.544, 14.363], [-1.415, 7.225, 14.372], [-6.756, 7.268, 14.357], [-1.349, 1.86, 14.29], [-5.488, 5.31, 15.388], [-10.769, 5.384, 15.369], [0.096, 5.452, 15.391], [-2.81, 7.995, 15.204], [-8.076, 8.072, 15.255], [-2.586, 2.773, 15.207], [-3.659, 6.837, 16.25], [-8.79, 6.825, 16.3], [2.08, 6.972, 16.306], [-7.486, 3.8, 16.306], [3.416, 3.926, 16.303], [-1.746, 3.939, 16.251], [-5.004, 9.56, 18.507], [-3.265, 11.407, 18.366], [-5.795, 12.0, 18.506], [-8.336, 12.642, 18.393], [-10.783, 13.471, 18.482], [-2.472, 8.902, 18.388], [-1.345, 13.081, 18.506], [-4.068, 13.856, 18.491], [-6.529, 14.528, 18.343], [-9.032, 15.254, 18.494], [-0.662, 10.634, 18.534], [-7.548, 10.144, 18.38], [-10.132, 10.909, 18.534], [-7.158, 17.062, 18.504], [1.112, 12.406, 18.344], [-3.955, 8.466, 20.408], [-2.218, 10.311, 20.422], [-4.683, 11.016, 20.456], [-7.263, 11.686, 20.423], [-9.752, 12.41, 20.462], [-12.274, 13.171, 20.44], [-0.358, 12.088, 20.467], [-2.907, 12.803, 20.424], [-5.473, 13.51, 20.446], [-7.95, 14.178, 20.402], [-10.46, 14.921, 20.481], [-6.499, 9.214, 20.455], [-3.615, 15.285, 20.449], [-6.188, 15.978, 20.467], [-8.666, 16.735, 20.439], [-2.953, 7.43, 22.45], [-1.158, 9.225, 22.45], [-3.671, 9.943, 22.45], [-6.184, 10.661, 22.45], [-8.697, 11.379, 22.45], [-11.21, 12.097, 22.45], [0.636, 11.02, 22.45], [-1.876, 11.738, 22.45], [-4.389, 12.456, 22.45], [-6.902, 13.174, 22.45], [-9.415, 13.892, 22.45], [-0.082, 13.533, 22.45], [-2.594, 14.251, 22.45], [-5.107, 14.969, 22.45], [-7.62, 15.687, 22.45], [-5.107, 9.584, 24.506], [-3.312, 11.379, 24.506], [-5.825, 12.097, 24.506], [-8.338, 12.815, 24.506], [-10.851, 13.533, 24.506], [-2.594, 8.866, 24.506], [-1.518, 13.174, 24.506], [-4.03, 13.892, 24.506], [-6.543, 14.61, 24.506], [-9.056, 15.328, 24.506], [-0.8, 10.661, 24.506], [-7.62, 10.302, 24.506], [-10.133, 11.02, 24.506], [-7.261, 17.123, 24.506], [0.995, 12.456, 24.506]]}, "run_times": ["search of a film's placings with PET-MAD (132 atoms): 164 s on 16 vCPUs (AMD EPYC).", "r²SCAN+rVV10 relaxation of a slab, 5 runs (60 to 132 atoms): 64 to 588 s each on 16 vCPUs (AMD EPYC).", "r²SCAN+rVV10 levels of a slab (132 atoms): 129 s on 16 vCPUs (AMD EPYC)."]}